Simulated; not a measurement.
{"series": "On chlorides, heavier halides and chlorinated surfaces, a metal atom takes 1 Br in exchange for the surface's halide", "what_changes": "the surface", "about": "These values are gathered from the members' own records, and the series may have further members that aren't given here. A pair of members is compared in the methods that have both. The methods disagree on it if two put it in opposite orders, each by more than any stated margin, and it's otherwise too close to tell if one is within that margin. Signs are counted likewise. A percentage is null where the mean size is within the margin. Agreement between methods doesn't show that they're right.", "quantities": [{"quantity": "the energy to take up the last ligand from its acid, in eV"}, {"quantity": "the energy for the atom to leave with its ligands, in eV"}, {"quantity": "the energy of the whole removal from this site, in eV"}, {"quantity": "the energy of the whole removal from the bulk crystal, in eV", "methods_and_checks": ["A model of a step in thermal atomic layer etching. Materials and reagents are varied systematically, so this pair needn't be a known or workable etch. Each value is the energy of its equation's right side less the left, so a large positive one is a very unfavourable step. What isn't in square brackets is a gas. Each gas is the one written molecule, though some would condense or form dimers, as those of Al and Ga do strongly. Plane-wave PAW DFT, with no zero-point terms. Learned potentials proposed the structures, r²SCAN+rVV10 converged them, and any other method is a single point on those. RPBE has no dispersion term, so can put a state that dispersion binds, as it does a large adsorbed molecule, far too high. This sort missed our check against the temperatures at which chlorosilanes and TiCl₄ begin to etch fluoride powders, which tests only an order. Over 17 cases, the energy of an atom's whole removal from one flat face in r²SCAN+rVV10 put 28 of 38 like pairs (74%) in the measured order, where the mark was 75% and chance gives 50%. Those cases rest on seven slabs, and no other ligand or sort of surface was tested. With two or more ligands on the atom, one search alone can miss a far lower form. "], "members": [{"member": "AgCl(100)", "note": "[Ag's share of the crystal] + HBr → AgBr + HCl. It doesn't depend on the face. Its own record lists a doubt.", "r²SCAN+rVV10": 2.2, "HSE06-D3(BJ)": 2.09, "rev-vdW-DF2": 1.75, "RPBE": 0.73, "ωB97M-V": 2.04}, {"member": "CoCl₂(10-14)", "note": "[Co's share of the crystal] + HBr → CoClBr + HCl. It doesn't depend on the face.", "r²SCAN+rVV10": 2.17, "HSE06-D3(BJ)": 2.21, "rev-vdW-DF2": 1.76, "RPBE": 0.63, "ωB97M-V": 2.25}, {"member": "CoCl₂(10-14) with one added CoCl₂ unit", "note": "[Co's share of the crystal] + HBr → CoClBr + HCl. It doesn't depend on the face.", "r²SCAN+rVV10": 2.17, "HSE06-D3(BJ)": 2.21, "rev-vdW-DF2": 1.76, "RPBE": 0.63, "ωB97M-V": 2.25}, {"member": "CuCl(110)", "note": "[Cu's share of the crystal] + HBr → CuBr + HCl. It doesn't depend on the face. Its own record lists a doubt.", "r²SCAN+rVV10": 2.44, "HSE06-D3(BJ)": 2.32, "rev-vdW-DF2": 2.0, "RPBE": 1.13, "ωB97M-V": 2.1}, {"member": "CuCl₂(001)", "note": "[Cu's share of the crystal] + HBr → CuClBr + HCl. It doesn't depend on the face. rev-vdW-DF2 is less sure here.", "r²SCAN+rVV10": 1.8, "HSE06-D3(BJ)": 1.89, "rev-vdW-DF2": 1.34, "RPBE": 0.3}, {"member": "LaCl₃(10-10)", "note": "[La's share of the crystal] + HBr → LaCl₂Br + HCl. It doesn't depend on the face.", "r²SCAN+rVV10": 3.43, "HSE06-D3(BJ)": 3.58, "rev-vdW-DF2": 3.15, "RPBE": 1.45, "ωB97M-V": 3.74}, {"member": "MgCl₂(10-14)", "note": "[Mg's share of the crystal] + HBr → MgClBr + HCl. It doesn't depend on the face.", "r²SCAN+rVV10": 2.62, "HSE06-D3(BJ)": 2.68, "rev-vdW-DF2": 2.34, "RPBE": 1.44, "ωB97M-V": 2.61}, {"member": "MnCl₂(10-14)", "note": "[Mn's share of the crystal] + HBr → MnClBr + HCl. It doesn't depend on the face.", "r²SCAN+rVV10": 2.19, "HSE06-D3(BJ)": 2.28, "rev-vdW-DF2": 1.81, "RPBE": 0.76, "ωB97M-V": 2.35}, {"member": "NiCl₂(10-14)", "note": "[Ni's share of the crystal] + HBr → NiClBr + HCl. It doesn't depend on the face.", "r²SCAN+rVV10": 2.46, "HSE06-D3(BJ)": 2.41, "rev-vdW-DF2": 1.87, "RPBE": 0.72, "ωB97M-V": 2.48}, {"member": "NiCl₂(10-14) with one added NiCl₂ unit", "note": "[Ni's share of the crystal] + HBr → NiClBr + HCl. It doesn't depend on the face.", "r²SCAN+rVV10": 2.46, "HSE06-D3(BJ)": 2.41, "rev-vdW-DF2": 1.87, "RPBE": 0.72, "ωB97M-V": 2.48}, {"member": "α-PdCl₂(110)", "note": "[Pd's share of the crystal] + HBr → PdClBr + HCl. In r²SCAN+rVV10 another spin of PdClBr lies within 0.3 eV, which the other methods didn't calculate and may prefer. The Pd ion's spin changes, on which methods differ much. It doesn't depend on the face.", "r²SCAN+rVV10": 2.66, "HSE06-D3(BJ)": 2.77, "rev-vdW-DF2": 2.39, "RPBE": 1.17}], "agreement": {"margin": 0.03, "all methods but RPBE": {"on_each_member's_sign": {"agree": 11, "disagree": 0}, "on_each_pair's_order": {"agree": 43, "disagree": 5, "too_close_to_tell": 7}}, "all methods": {"on_each_member's_sign": {"agree": 11, "disagree": 0}, "on_each_pair's_order": {"agree": 37, "disagree": 10, "too_close_to_tell": 8}}, "HSE06-D3(BJ) against r²SCAN+rVV10": {"on_each_member's_sign": {"agree": 11, "disagree": 0}, "on_each_pair's_order": {"agree": 46, "disagree": 0, "too_close_to_tell": 9}, "mean_difference": 0.0227, "mean_absolute_difference_as_percent_of_the_mean_size": 3.4, "mean_absolute_difference_in_changes_between_members_as_percent_of_their_mean_size": 24.1}, "rev-vdW-DF2 against r²SCAN+rVV10": {"on_each_member's_sign": {"agree": 11, "disagree": 0}, "on_each_pair's_order": {"agree": 46, "disagree": 0, "too_close_to_tell": 9}, "mean_difference": -0.415, "mean_absolute_difference_as_percent_of_the_mean_size": 17.1, "mean_absolute_difference_in_changes_between_members_as_percent_of_their_mean_size": 29.0}, "ωB97M-V against r²SCAN+rVV10": {"on_each_member's_sign": {"agree": 9, "disagree": 0}, "on_each_pair's_order": {"agree": 24, "disagree": 3, "too_close_to_tell": 9}, "mean_difference": 0.0178, "mean_absolute_difference_as_percent_of_the_mean_size": 5.3, "mean_absolute_difference_in_changes_between_members_as_percent_of_their_mean_size": 52.9}, "RPBE against r²SCAN+rVV10": {"on_each_member's_sign": {"agree": 11, "disagree": 0}, "on_each_pair's_order": {"agree": 40, "disagree": 3, "too_close_to_tell": 12}, "mean_difference": -1.54, "mean_absolute_difference_as_percent_of_the_mean_size": 63.6, "mean_absolute_difference_in_changes_between_members_as_percent_of_their_mean_size": 55.8}}}]}